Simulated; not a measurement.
{"material": "amorphous Ga₇₈Zn₂₂ oxide", "family": "amorphous oxide semiconductors", "design": {"base": "Ga", "second": "Zn", "second_percent": 22, "third": null, "third_percent": 0, "fourth": null, "fourth_percent": 0}, "nominal_atomic_percent": {"Ga": 32.64, "O": 58.16, "Zn": 9.21}, "method": "The learned potential PET-MAD-S 1.6 cooled 6 melts of about 98 atoms (starting temperature 2900 to 3200 K) at 63 to 69 K/ps, with its pressure corrected to DFT's, to 45% of their starting temperature, and then to 300 K in a few ps. r²SCAN+rVV10 then relaxed each glass's atoms and volume at 0 K. Springs kept the hot anions from pairing. So fast a quench leaves more disorder than a real glass has, and the composition may really crystallise or unmix. VASP then calculated the cells in r²SCAN+rVV10 at one k-point, without spin. A cell counts as relaxed if no force is over 0.15 eV/Å. A learned potential proposes how the ions follow a strain or a field, and directions in which it slides are pinned. That can leave one cell's modulus a fifth too high. The moduli are Voigt's averages, an upper bound. Neighbours are counted within 1.32 times the cation's usual distance to its three nearest anions, and their means are over the cations. The mean bond length averages each kind of bond's median. The formation energy is from the elements' crystals and molecules, whose runs had their own cutoff and k-meshes, with no correction. The electrons' responses are plain r²SCAN's. The spectrum is of independent electrons on a finer mesh, with the empty bands raised by HSE06's shift. Tauc's line is fitted where α is 30,000 to 200,000 per cm, and no gap is given where it ends well below the cells' lowest transitions. The index is at 633 nm, from ε∞ in a finite field, with that spectrum's dispersion.", "check_against_measurements": {"summary": "Against measurements on dense films and bulk glasses of oxides and oxynitrides, this method's mean error, and its root-mean-square error in a change, were: density 1% low and 5% (45 cases); Young's modulus 18% low and 21% (29 cases); index 1% high and 3% (34 cases); dielectric constant κ 3% low and 37% (76 cases); Tauc gap 13% low and 23% (31 cases, and 1 with no value). Over amorphous materials of all sorts, they were 1% high and 2% for 50 bond lengths, and 1% high and 13% for 53 coordination numbers. No formation energy or thermal conductivity was compared.", "properties": {"density": {"bar": "met", "least_change_taken_as_resolved": "12%"}, "Young's modulus": {"bar": "missed, with an error in a change of 21% (23% among films), against a bar of 11% and 64% for predicting no change", "least_change_taken_as_resolved": "26%"}, "refractive index": {"bar": "missed, with an error in a change of 4.1% among films, against a bar of 3.5% and 19% for predicting no change", "least_change_taken_as_resolved": "7%"}, "dielectric constant κ": {"bar": "missed, with an error in a change of 37% (45% among films), against a bar of 15% and 90% for predicting no change", "least_change_taken_as_resolved": "57%"}, "mean bond length": {"bar": "missed, with an error in a change of 2.7% among films, against a bar of 2% and 22% for predicting no change", "least_change_taken_as_resolved": "4%"}, "mean coordination number": {"bar": "missed, with an error in a change of 13% (15% among films), against a bar of 10% and 69% for predicting no change", "least_change_taken_as_resolved": "17%"}}}, "density_g_per_cm3": {"mean": 5.202, "standard_error": 0.047, "cells": 6}, "youngs_modulus_gpa": {"mean": 105.869, "standard_error": 2.829, "cells": 6}, "refractive_index": {"mean": 1.902, "standard_error": 0.008, "cells": 4}, "static_dielectric_constant": {"mean": 12.032, "standard_error": 0.855, "cells": 4}, "mean_coordination": {"mean": 4.447, "standard_error": 0.04, "cells": 6}, "mean_bond_length_angstrom": {"mean": 1.905, "standard_error": 0.003, "cells": 6}, "formation_energy_ev_per_atom": {"mean": -1.919, "standard_error": 0.005, "cells": 6}, "reuss_lower_bound_on_youngs_modulus_gpa": 97.247, "neighbours": {"Ga": {"O": {"number": 4.484, "median_distance_angstrom": 1.883}}, "O": {"Ga": {"number": 2.518, "median_distance_angstrom": 1.883}, "Zn": {"number": 0.681, "median_distance_angstrom": 1.987}}, "Zn": {"O": {"number": 4.315, "median_distance_angstrom": 1.987}}}, "notes_on_the_results": {"remarks": ["HSE06's highest filled and lowest empty levels at Γ, which may be a defect's, lie 3.28, 3.38, 3.21, 3.20 eV apart in the cells. It puts the six levels on each side of the gap 1.29 eV further apart, on average, than r²SCAN does.", "No Tauc gap is given, since the fitted line ends below the cells' lowest transitions.", "The cells' own indices are 1.918, 1.900, 1.909, 1.881, and those cells' mean density is 5.231 g/cm³."]}, "run_times": ["melt and quench on the learned potential PET-MAD-S 1.6 (with VASP's single points, to correct its pressure), 6 runs (98 atoms): 2,209 to 4,797 s each on 16 vCPUs (AMD EPYC, Intel Xeon).", "r²SCAN+rVV10 relaxation in VASP, 6 runs (98 atoms): 593 to 2,502 s each on 16 vCPUs (AMD EPYC, Intel Xeon).", "r²SCAN response to a field in VASP, 4 runs (98 atoms): 1,308 to 2,174 s each on 16 vCPUs (Intel Xeon).", "r²SCAN response to a field in VASP (again, by damped steps, as the Born charges had missed their sum rule) (98 atoms): 4,271 s on 16 vCPUs (AMD EPYC).", "r²SCAN+rVV10 force constants in VASP, 4 runs (98 atoms): 1,142 to 1,398 s each on 16 vCPUs (AMD EPYC, Intel Xeon).", "r²SCAN+rVV10 elastic constants in VASP, 6 runs (98 atoms): 1,783 to 3,268 s each on 16 vCPUs (AMD EPYC, Intel Xeon).", "HSE06 levels in VASP, 4 runs (98 atoms): 398 to 464 s each on 16 vCPUs (AMD EPYC, Intel Xeon).", "r²SCAN optical spectrum in VASP, 4 runs (98 atoms): 1,071 to 2,852 s each on 16 vCPUs (AMD EPYC, Intel Xeon)."]}